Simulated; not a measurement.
{"formula": "InGeSe", "space_group": "R-3m", "property": "point defect", "of": {"defect": "Br on Se's site"}, "method": {"name": "DD-RSH-CAM supercell at one k-point, with the atoms held where r²SCAN+rVV10 left them after a search in PBEsol, and corrected for its size", "program": "VASP 6.6.1, with our DFT code for the band gap and the permittivities, and pydefect 0.10.1 for the correction", "known_error": "Seventeen donors' levels were 0.19 eV from measured ones on average, but the six deeper than 0.1 eV were 0.4 off and the worst 1.7."}, "notes": ["Those differ slightly, which adds to the error of any difference between the runs, and can by itself fail a check.", "Charges from +1 to −1 were calculated, in a supercell of 48 atoms whose images lie 10.6 Å apart. There, at one mean-value k-point, away from Γ, VASP relaxed eleven defect structures with PBEsol, and then, with r²SCAN+rVV10, the best at each charge that the defect held. A relaxation stops, often at its first step in the second functional, once it is predicted to gain under 4 meV more in the first or 8 meV in the second, and that gain is counted. One that runs out of steps may have up to 50 meV left. The size correction (after Kumagai and Oba) uses a static permittivity of 8.6 to 12.0 by axis, from our DFT code's perturbation theory with r²SCAN. That functional gives this crystal a direct gap of only 0.43 eV, so the permittivity is a rough one, from a coarse k-mesh that avoids the points of high symmetry.", "Only the nearest neighbours are listed, so longer bonds may be left out.", "A shallow level's depth isn't the hybrid's own, since the model takes its mass and permittivity from the study in r²SCAN."], "caution": "The crystal's structure or ground state is in some doubt; see the notes after the results.", "structure": {"cell": {"a": 4.016, "c": 35.146}, "sites": [["In", "6c", 0, 0, 0.2529], ["Ge", "6c", 0, 0, 0.1784], ["Se", "6c", 0, 0, 0.3779]], "relaxed_in": "r²SCAN+rVV10", "starting_structure": "a calculated one from the Alexandria database"}, "values": {"host_band_gap_eV": 0.94, "stable_charges": [1, 0], "transition_levels": [{"charges": "+1/0", "above_valence_band_eV": 0.93, "below_conduction_band_eV": 0.01, "kind": "shallow donor"}]}, "ground_state": {"method": "r²SCAN+rVV10", "program": "our DFT code", "energy_above_hull_meV_per_atom": 6, "magnetic_order": "none"}, "notes_on_the_results": {"notes": ["VASP then ran DD-RSH-CAM on three of the defect's structures and on the perfect cell, with the atoms held. Those are the states that were stable in r²SCAN or might become so, and the hybrid hasn't tested any other charge. The valence-band top is the perfect cell's highest level, moved by r²SCAN's step from its k-point to the true top, and the gap of 0.9 eV is DD-RSH-CAM's by our DFT code. DD-RSH-CAM's share of exact exchange falls from 100% at short range to 10% at long range, which is the inverse of the crystal's electronic permittivity, and is half way between at 0.4 Å.", "As the Fermi level rises through the gap, the defect's charge goes from +1 to 0. (+1/0) is shallow: no deeper state of its electron was found, and a hydrogen-like model with a calculated band mass of 0.086 free-electron masses binds it by roughly 0.01 eV. No negative state was found to be stable in the gap (though the crossing (+1/−1) lies only 0.25 eV inside the conduction band).", "Counting from the valence-band top, the study from r²SCAN+rVV10's energies, in HSE06's gap of 0.7 eV, has (+1/0) shallow, about 0.01 eV from the conduction-band bottom by a hydrogen-like model.", "At a charge of +1, it has 3 In at 2.80 Å, where Se had 3 In at 2.64 Å.", "In DD-RSH-CAM some of the charge is in a band at a charge of 0, so that state is left out.", "These further numbers aren't settled. A state at a charge of 0 isn't counted, since some of the charge is in a band. If it is counted, then by DD-RSH-CAM's own states, at +1, 0 and −1, (+1/0) lies 0.42 eV inside the conduction band. The energy of so spread an electron depends on the cell. At its one k-point, the perfect crystal's lowest empty level lies 0.79 eV above the conduction-band bottom, and the electron gains up to 0.18 eV by exchange with itself.", "The remaining notes are on the crystal's structure and ground state.", "In r²SCAN+rVV10, a gap as narrow as this crystal's is often half the real one, or less."]}, "run_times": {"this_property": ["Our DFT code, r²SCAN DFPT permittivity and Born charges with their ground state (6 atoms, 338 k-points, further k-points of its own for the field's response): 2.2 min on 4 vCPUs (AMD EPYC 9R45).", "Our DFT code, RPA@r²SCAN dielectric matrix at one q-point with its ground state (6 atoms, 4 k-points, 683 empty bands, 150 eV screening cutoff): 7 s on 16 vCPUs (Intel Xeon).", "Our DFT code, DD-RSH-CAM single point (6 atoms, 98 k-points): 29 s on 16 vCPUs (Intel Xeon).", "Our DFT code, r²SCAN single point, 2 runs (6 atoms): 4 s (100 k-points) and 13 s (338 k-points) on 4 vCPUs.", "Our DFT code, r²SCAN single point with band energies, 3 runs (6 atoms): from 6 s (98 k-points, bands at 4 k-points) to 8 s (169 k-points, bands at 88 k-points) on 4 vCPUs, summing to 21 s.", "Our DFT code, HSE06 single point (6 atoms, 98 k-points): 21 s on 16 vCPUs (AMD EPYC).", "Our DFT code, r²SCAN DFPT permittivity and Born charges with their ground state (6 atoms, 64 k-points): 5.1 min on 4 vCPUs (AMD EPYC).", "Our DFT code, r²SCAN DFPT Γ-point phonons with their ground state (6 atoms, 64 k-points): 9.5 min on 4 vCPUs (AMD EPYC).", "pydefect, finite-size charge corrections, 12 runs: 2 to 3 s each on 4 vCPUs (Intel Xeon), summing to 25 s.", "Its runs, timed or not, include those on the perfect crystal, and the semilocal search for the defect's structures."]}}